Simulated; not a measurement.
{"formula": "Hf3Zr3TiN8", "space_group": "R-3m", "property": "electric field gradients and quadrupole couplings", "method": {"name": "r²SCAN", "program": "dft", "known_error": "In our tests on 74 crystals, 83 quadrupole couplings of various elements lay typically 10% from the measured ones, and within 25% four times in five, though small ones can be far off."}, "notes": ["The gradients are for atoms at rest. Vzz is the tensor's principal value of largest size. A coupling is the size of eQVzz/h, for the isotope's tabulated quadrupole moment Q (Stone, IAEA, INDC(NDS)-0833, 2021). A site's number counts its element's sites in the structure's order.", "Spin–orbit coupling is left out, which can move the gradients at and beside Hf. In our tests it moved some heavy elements' by next to nothing, and Bi's in Bi₂Se₃ by over half."], "caution": "Some of these results are doubtful; see the notes after them.", "structure": {"cell": {"a": 6.339, "c": 15.615}, "sites": [["Hf", "9d", 0.5, 0, 0.5], ["Zr", "9e", 0.5, 0, 0], ["Ti", "3b", 0, 0, 0.5], ["N", "6c", 0, 0, 0.2474], ["N", "18h", 0.1581, 0.8419, 0.577]], "relaxed_in": "r²SCAN", "starting_structure": "a calculated one from the Alexandria database"}, "values": {"sites": {"Hf": {"Vzz_1e21_V_per_m2": -4.63, "asymmetry": 0.93, "isotope": "177Hf", "quadrupole_coupling_size_MHz": 377, "highest_NQR_line_MHz": 73.3}, "Zr": {"Vzz_1e21_V_per_m2": -2.03, "asymmetry": 0.58, "isotope": "91Zr", "quadrupole_coupling_size_MHz": 8.63, "highest_NQR_line_MHz": 2.45}, "Ti": {"Vzz_1e21_V_per_m2": 0.36, "asymmetry": 0.0, "isotope": "49Ti", "quadrupole_coupling_size_MHz": 2.16, "highest_NQR_line_MHz": 0.463}, "N1": {"Vzz_1e21_V_per_m2": 0.1, "asymmetry": 0.0, "Vzz_axis": "along c", "isotope": "14N", "quadrupole_coupling_size_MHz": 0.051, "highest_NQR_line_MHz": 0.038}, "N2": {"Vzz_1e21_V_per_m2": 0.12, "asymmetry": 0.37, "Vzz_axis": "at right angles to c", "isotope": "14N", "quadrupole_coupling_size_MHz": 0.059, "highest_NQR_line_MHz": 0.05}}}, "ground_state": {"method": "r²SCAN", "program": "dft", "energy_above_hull_meV_per_atom": 15, "magnetic_order": "none"}, "notes_on_the_results": {"notes": ["By Löwdin's projections, N1's p orbital along the axis of Vzz holds 1.42 electrons, and the two across it 1.42 each on average; N2's p orbital along the axis of Vzz holds 1.42 electrons, and the two across it 1.42 each on average. These counts move charge from anions to cations, so they compare only between sites with like neighbours, and to about 0.03 electron. In our tests an imbalance of under 0.2 electron followed the gradient poorly.", "At Hf, Zr and Ti, a coarser mesh of k-points may change the gradient by up to a quarter, or by 0.04 × 10²¹ V/m² where it is small.", "Where the asymmetry is near 1, Vzz's sign and axis say little."]}, "run_times": {"this_property": ["r²SCAN single point with electric field gradients (15 atoms, 1,024 k-points): 13 s on 16 vCPUs (AMD EPYC).", "r²SCAN single point with electric field gradients (15 atoms, 8×8×8 k-mesh): 26 s on 4 vCPUs (AMD EPYC).", "r²SCAN single point (15 atoms, 8×8×8 k-mesh): 30 s on 4 vCPUs (AMD EPYC).", "Together these used 7.2 vCPU-minutes."]}}